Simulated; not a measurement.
{"formula": "Sr2Rh3O8", "space_group": "C2/m", "property": "altermagnetism and spin splitting", "method": {"name": "r²SCAN", "program": "dft", "known_error": "Its classing of a given order agreed with a second analysis for all 137 antiferromagnets in our tests, so it is as sure as the calculated order and structure."}, "notes": ["The remaining notes are on the crystal's structure and ground state.", "r²SCAN can choose the wrong magnetic order, or give one to a crystal that really has none."], "caution": "The crystal's structure or ground state is in some doubt; see the notes after the results.", "values": {"is_altermagnet": false, "largest_spin_moment_within_a_sphere_μB": 0.47}, "structure": {"cell": {"a": 11.484, "b": 6.22, "c": 5.296, "beta": 110.14}, "sites": [["Sr", "4i", 0.2772, 0, 0.8293], ["Rh", "2a", 0, 0, 0], ["Rh", "4h", 0, 0.2552, 0.5], ["O", "4i", 0.0943, 0, 0.4068], ["O", "4i", 0.3995, 0, 0.5359], ["O", "8j", 0.0971, 0.2199, 0.8878]], "relaxed_in": "r²SCAN", "starting_structure": "a calculated one from the Alexandria database"}, "ground_state": {"method": "r²SCAN", "program": "dft", "energy_above_hull_meV_per_atom": 0, "magnetic_order": "antiferromagnetic"}, "notes_on_the_results": {"notes": ["In the calculated order, spins are parallel out to 3.05 Å, and opposed in half of the Rh1–Rh2 pairs at 3.09 Å and in all of the Rh2–Rh2 pairs at 3.17 Å. An element's sites are numbered as they come in the structure. The real crystal's pattern can be another.", "It isn't an altermagnet, since a translation takes one spin's atoms to the other's, which makes the two spins' bands the same at every k-point. None of the orders that were searched is one.", "The remaining notes are on the crystal's structure and ground state.", "In its magnetic order, a distortion strains the crystal by up to 0.7% and shifts atoms by up to 0.05 Å, which is averaged out in the structure that is given.", "Without a U, the gap in r²SCAN of a compound with moments on an open d shell can be several times too narrow.", "The ground state leaves out spin–orbit coupling, which is strong on Rh, and can change or remove the moments, and with them the order and any gap."]}}